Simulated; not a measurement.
{"film": "amorphous In–Ga–Zn oxide (In:Ga:Zn = 3:1:1)", "defect": "an oxygen vacancy", "method": "Plane-wave PAW DFT in VASP 6.6.1, with the potentials In_d, Ga_d_GW, Zn, O and H, at 450 eV, in a periodic amorphous cell of about 72 metal atoms, made self-consistent at the one k-point (¼, ¼, ¼). Each run begins with a rough one in PBEsol, which in a charged cell gives a BRMIX warning, as it starts from neutral atoms. Every run is a single point at a structure that r²SCAN relaxed in our DFT code, in a cell that a learned potential had quenched. A defect's structure is a minimum from a search about one site. It needn't be the lowest there, nor its charge the stable one. The cell has one defect for about 100 O, and a uniform background cancels any charge. Its O are matched to the perfect film's by the least movement, which also names any vacant site, and a distance from the defect is from the nearest of that site and its H. The O K edge is the absorption of X-rays by one O's 1s electron, in the dipole approximation, as the mean of three polarisations. The cell is made self-consistent, without spin, with a whole 1s electron or half of one taken from that O and from the cell, in the meta-GGA r²SCAN or LAK. With that density held, the empty levels are found at four special k-points. A line's energy is its level, plus the cost in total energy of the whole hole in the same functional, plus one constant for each method, which puts crystalline ZnO's highest peak at 537.6 eV, the median of seven published spectra, which span 1.1 eV. Lines are Gaussians, 1 eV wide at half height, and there are no vibrations or excitations of a second electron. Everything is for 528 to 548 eV. The edge is where the cross-section first reaches 0.25 Mb, the mean energy is weighted by it, and a peak is a maximum that stands out by 3% of the highest. An initial-state shift is the depth of r²SCAN's 1s level with no hole, less the mean in the perfect cell. For that, the levels of the half of the atoms that lie furthest from the defect are aligned with the perfect cell's. The O is the hydroxyl's, or at a vacancy the one within 4 Å whose level the vacancy changes most, up or down. It's compared with the O at the same site of the perfect film. A film's spectrum would be the mean over all its O. In, Ga and Zn count as bonded to O within 2.65, 2.35 and 2.5 Å, and to H within 2.45, 2.2 and 2.25, and H to O within 1.3.", "film's_making": "The film is modelled by 8 cubic, periodic and stoichiometric cells of 168 atoms, with no surface and no hydrogen of their own. A learned potential cooled each from a melt, at 10 K/ps from 1,900 to 700 K, at no pressure. r²SCAN relaxed the cells to zero pressure, though a cube keeps a shear stress of about 1 GPa, and aged them: it put a vacancy (neutral, and +2) or a proton at each O, or a hydride beside each metal atom, relaxed, undid that and relaxed again, and kept any form that was over 0.04 eV lower with no O–O or metal–metal bond. A wider search can still find lower ones. A sputtered or ALD film isn't made so, and its structure may differ.", "known_errors": "At three sites in r²SCAN with a whole hole, a 3×3×3 mesh in place of the four k-points changed the cross-section by 1% on average, and moved the edge and peaks by at most 0.1 eV, though a faint peak can come or go. No larger cell was tried, and no second code has repeated a spectrum.", "lab_check": "Six measured peaks of crystalline β-Ga₂O₃, In₂O₃ and Mg(OH)₂ were compared with our nearest ones. On the scale that we had fixed beforehand, from the highest peaks of ZnO and MgO, r²SCAN's with a whole hole were 1.0 eV off on average, or 30% of the peaks' spacing, which misses our bar of 15%. That matched different peaks of MgO, so after seeing the spectra we set the scale here on ZnO alone. On it the miss is 0.5 eV (15%) with a whole hole in either functional, which is no fresh test. Half a hole does as well on the oxides, but gives no separate first peak in the hydroxide. The heights weren't checked, and we found no measured spectrum of a film like these or of a defect.", "series": "O K edges: oxygen vacancies in amorphous In–Ga–Zn oxide (In:Ga:Zn = 3:1:1)", "cell": {"name": "cell 3, site 154", "atoms_with_no_defect": "In42 Ga14 Zn14 O98", "side_Å": 13.0, "film's_density_g/cm³": 6.27}, "charge": "0", "metals_about_the_vacant_site_in_the_perfect_film": "In4", "atoms_within_4_Å_of_the_defect_or_described_below,_by_their_numbers_in_this_cell,_xyz_in_Å": "the vacant site: 0.00 0.00 0.00; In 31: 0.80 -1.67 -0.42; In 28: 0.85 0.04 1.86; In 24: 1.70 1.44 -1.25; O 160: -0.13 1.16 -2.29; O 163: -0.93 -1.44 -1.94; In 34: -2.07 0.29 -1.54; O 120: 1.99 1.58 0.80; O 75: 1.86 -0.69 -2.13; O 95: -2.91 0.92 0.26; O 108: -0.45 1.58 2.71; O 93: -0.43 -3.31 0.05; O 147: -0.63 3.39 0.06; O 106: -1.34 -1.66 2.76; In 26: 0.29 -0.62 -3.54; O 119: 1.73 -2.08 2.46; O 126: -3.16 -2.18 -0.06", "O": "atom 163", "is": "the most changed O within 4 Å", "neighbours_(and_how_many_O_each_metal_has)": "In at 2.11 Å (5 O), In at 2.14 Å (6 O), In at 2.18 Å (6 O), In at 2.31 Å (4 O)", "from_the_defect_Å": 2.59, "in_the_perfect_film": "In at 2.11 Å (6 O), In at 2.13 Å (6 O), In at 2.14 Å (6 O), In at 2.40 Å (6 O)", "moved_from_there_Å": 0.22, "initial-state_shift_in_r²SCAN_eV": 0.34, "of_which_the_change_from_the_perfect_film_eV": 0.47, "absorption_in_the_perfect_film": {"cross-section_in_Mb_at_every_0.5_eV_from_528_eV": {"r²SCAN, whole hole": "0.00 0.00 0.00 0.00 0.01 0.03 0.09 0.23 0.45 0.67 0.82 0.97 0.94 0.64 0.44 0.46 0.59 0.66 0.67 0.70 0.72 0.81 0.95 0.91 0.77 0.68 0.63 0.56 0.47 0.38 0.33 0.27 0.25 0.24 0.23 0.24 0.26 0.26 0.25 0.26 0.28", "r²SCAN, half a hole": "0.00 0.00 0.00 0.01 0.03 0.08 0.16 0.28 0.45 0.65 0.94 1.09 0.92 0.64 0.51 0.57 0.66 0.69 0.72 0.71 0.75 0.94 1.14 1.10 1.00 0.95 0.90 0.77 0.62 0.51 0.40 0.34 0.31 0.29 0.29 0.30 0.29 0.27 0.29 0.30 0.30", "LAK, whole hole": "0.00 0.00 0.00 0.00 0.01 0.03 0.10 0.24 0.46 0.67 0.80 0.94 0.90 0.63 0.44 0.46 0.57 0.62 0.62 0.65 0.67 0.77 0.90 0.87 0.74 0.67 0.63 0.56 0.47 0.39 0.33 0.27 0.25 0.24 0.22 0.23 0.25 0.25 0.26 0.27 0.28"}, "peaks_in_eV_(and_Mb)": {"r²SCAN, whole hole": "533.7 (0.99), 539.1 (0.96)", "r²SCAN, half a hole": "533.5 (1.09), 539.1 (1.15)", "LAK, whole hole": "533.7 (0.96), 539.2 (0.91)"}, "edge_eV": {"r²SCAN, whole hole": 531.57, "r²SCAN, half a hole": 531.4, "LAK, whole hole": 531.53}, "mean_energy_eV": {"r²SCAN, whole hole": 538.25, "r²SCAN, half a hole": 538.45, "LAK, whole hole": 538.27}}, "absorption_with_the_defect": {"cross-section_in_Mb_at_every_0.5_eV_from_528_eV": {"r²SCAN, whole hole": "0.00 0.00 0.00 0.00 0.00 0.03 0.12 0.26 0.45 0.65 0.77 0.90 1.06 0.94 0.67 0.53 0.55 0.64 0.66 0.62 0.60 0.65 0.72 0.69 0.58 0.54 0.55 0.50 0.42 0.38 0.36 0.35 0.35 0.38 0.38 0.34 0.31 0.30 0.28 0.31 0.34", "r²SCAN, half a hole": "0.00 0.00 0.00 0.00 0.03 0.08 0.18 0.33 0.52 0.68 0.79 1.02 1.12 0.97 0.75 0.67 0.74 0.79 0.76 0.70 0.70 0.78 0.84 0.79 0.71 0.72 0.73 0.66 0.55 0.48 0.43 0.42 0.43 0.45 0.43 0.39 0.35 0.31 0.33 0.37 0.36", "LAK, whole hole": "0.00 0.00 0.00 0.00 0.01 0.04 0.14 0.28 0.45 0.64 0.76 0.92 1.05 0.90 0.64 0.51 0.55 0.62 0.63 0.58 0.55 0.61 0.67 0.64 0.55 0.52 0.54 0.50 0.43 0.39 0.37 0.35 0.35 0.37 0.37 0.34 0.31 0.30 0.29 0.32 0.34"}, "peaks_in_eV_(and_Mb)": {"r²SCAN, whole hole": "534.0 (1.06), 536.8 (0.66), 539.1 (0.73), 544.8 (0.39)", "r²SCAN, half a hole": "533.9 (1.12), 536.5 (0.79), 539.0 (0.84), 540.8 (0.74)", "LAK, whole hole": "534.0 (1.05), 536.7 (0.63), 539.1 (0.67)"}, "edge_eV": {"r²SCAN, whole hole": 531.46, "r²SCAN, half a hole": 531.26, "LAK, whole hole": 531.42}, "mean_energy_eV": {"r²SCAN, whole hole": 538.35, "r²SCAN, half a hole": 538.43, "LAK, whole hole": 538.36}}, "change_from_the_perfect_film_eV": {"edge": {"r²SCAN, whole hole": -0.11, "r²SCAN, half a hole": -0.14, "LAK, whole hole": -0.12}, "mean energy": {"r²SCAN, whole hole": 0.1, "r²SCAN, half a hole": -0.02, "LAK, whole hole": 0.09}}, "run_times": ["r²SCAN ground state, with core levels and field gradients, in VASP, 2 runs (167 to 168 atoms): 531 to 656 s each on 16 vCPUs (Intel Xeon).", "r²SCAN single point with a core hole, and its absorption at that density, in VASP, 2 runs (167 to 168 atoms): 2,075 to 2,158 s each on 16 vCPUs (Intel Xeon).", "r²SCAN single point with half a core hole, and its absorption at that density, in VASP, 2 runs (167 to 168 atoms): 2,100 to 3,326 s each on 16 vCPUs (AMD EPYC, Intel Xeon).", "LAK single point with a core hole, and its absorption at that density, in VASP, 2 runs (167 to 168 atoms): 2,409 to 2,749 s each on 16 vCPUs (AMD EPYC).", "LAK ground state, with core levels and field gradients, in VASP, 2 runs (167 to 168 atoms): 638 to 998 s each on 16 vCPUs (AMD EPYC, Intel Xeon)."]}